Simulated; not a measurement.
{"formula": "GdTa0.625Nb0.375O4", "space_group": "C2/c", "property": "random alloy", "of": {"alloy": "GdTa1-xNbxO4", "x": 0.375}, "method": {"name": "r²SCAN on a special quasirandom cell of 96 atoms, at 0 K and without the entropy of mixing; the gap is HSE06's without spin–orbit coupling, from that cell's highest filled level to its lowest empty one", "program": "The DFT code, and icet 4.0 for the arrangement", "known_error": "In our tests on 35 oxides of early transition metals to which it gave over 4 eV, HSE06's gap was always wider than the measured one, mostly an edge of absorption, by 1.0 eV on average."}, "notes": ["The gap is that of one small arrangement, whose outermost levels may lie on a few atoms, so it can differ in a larger cell.", "In our tests two codes' mixing energies differed by up to 1.3 meV per atom, which here would be 0.03 eV in the interaction parameter.", "r²SCAN can choose the wrong magnetic order for an end member, or give one to a crystal that really has none.", "The distances are means over each shared site's 4 nearest atoms."], "values": {"band_gap_eV": 5.35, "mixing_energy_meV_per_atom": 0.3, "interaction_parameter_eV_per_shared_site": 0.008, "formation_energy_eV_per_atom": -3.471, "net_spin_moment_μB_per_atom": 0.0, "mean_sizes_of_spin_moments_in_atomic_spheres_μB": {"Gd": 6.88}, "density_g_per_cm3": 8.08, "volume_Å3_per_atom": 12.65, "volume_above_vegards_law_percent": -0.1, "mean_nearest_neighbour_distances_Å": {"Ta–O": 1.9, "Nb–O": 1.89}}, "structure": {"cell": {"a": 7.081, "b": 11.099, "c": 5.098, "beta": 130.72}, "sites": [["Gd", "4e", 0, 0.1306, 0.25], [{"Ta": 0.625, "Nb": 0.375}, "4e", 0, 0.6026, 0.25], ["O", "8f", 0.1552, 0.2915, 0.6606], ["O", "8f", 0.2411, 0.4682, 0.2044]], "relaxed_in": "r²SCAN", "starting_structure": "one between the relaxed GdTaO4 and GdNbO4, both begun in the structure of GdTaO4, which is a calculated one from the Materials Project"}, "ground_state": {"method": "r²SCAN", "program": "dft", "energy_above_hull_meV_per_atom": 3}, "notes_on_the_results": {"notes": ["The cell's spins were started in the antiferromagnetic order that was found for GdTaO4. No other start was tried, so a lower state may exist, and a real alloy's spins may be disordered. The mixing energy is taken from each end member's own lowest state, which for GdNbO4 is antiferromagnetic.", "The structure is the supercell's average, in GdTaO4's symmetry, and the atoms lie up to 0.04 Å from its sites. A learned potential took the relaxation's first steps, and DFT finished it.", "The formation energy is relative to ferromagnetic hcp Gd, bcc Nb, bcc Ta and O₂ molecules."]}, "run_times": {"this_property": ["r²SCAN single point, 8 runs (spin-polarised): from 6 s (12 atoms, 60 k-points) to 31 s (12 atoms, 288 k-points) on 4 vCPUs (AMD EPYC), summing to 2.1 min.", "r²SCAN single point, 7 runs (spin-polarised): from 7 s to 9 s (both of those: 24 atoms, 30 k-points, light settings) on 16 vCPUs (AMD EPYC), summing to 55 s.", "r²SCAN relaxation (12 atoms, 60 k-points, spin-polarised, 6 steps): 34 s on 4 vCPUs (Intel Xeon Platinum 8488C).", "r²SCAN single point with band energies, 4 runs (12 atoms, spin-polarised): from 13 s (45 k-points, bands at 13 k-points) to 1.9 min (288 k-points, bands at 27 k-points) on 4 vCPUs, summing to 3.7 min.", "r²SCAN+SOC single point with band energies (12 atoms, 45 k-points, bands at 13 k-points): 3.8 min on 4 vCPUs (Intel Xeon 6975P-C).", "The learned potential PET-OMat, first guess at the structure, which DFT may not use (12 atoms): 6 s on 4 vCPUs (AMD EPYC).", "r²SCAN single point, 7 runs (spin-polarised): from 12 s (12 atoms, 60 k-points, light settings) to 25 s (24 atoms, 30 k-points, light settings) on 4 vCPUs (Intel Xeon), summing to 2.1 min.", "r²SCAN single point, 9 runs (spin-polarised): from 8 s (24 atoms, 30 k-points, light settings) to 4.5 min (96 atoms, 48 k-points) on 16 vCPUs, summing to 6.2 min.", "r²SCAN relaxation, 2 runs (spin-polarised): 14 s (12 atoms, 60 k-points, 7 steps) and 5.4 min (96 atoms, 8 k-points, 6 steps) on 16 vCPUs (Intel Xeon).", "r²SCAN single point with band energies, 5 runs (spin-polarised): from 25 s (12 atoms, 256 k-points, bands at 27 k-points) to 34 min (96 atoms, 48 k-points, bands at 22 k-points) on 16 vCPUs (Intel Xeon), summing to 54 min.", "The learned potential PET-OMat, relaxations of the shaken end members, with the choice of their supercell (96 atoms): 45 s on 4 vCPUs (AMD EPYC).", "icet and the learned potential PET-OMat, search for a special quasirandom structure, and its relaxation to start DFT from (96 atoms): 52 s on 4 vCPUs (AMD EPYC).", "HSE06 single point with band energies (96 atoms, 4 k-points, bands at 1 k-point, spin-polarised): 6.0 min on 32 vCPUs (Intel Xeon).", "Together these used 22 vCPU-hours.", "Of these, the runs added for a random alloy's supercell (methods run: r²SCAN, a learned potential, HSE06) used 22 vCPU-hours.", "A calculation may also rest on runs that weren't added for it.", "Its runs, timed or not, include those on its pure end members."]}}